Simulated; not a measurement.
{"formula": "C18H13BrN2O2", "space_group": "Pc", "property": "effective masses", "method": {"name": "r²SCAN+rVV10 without spin–orbit coupling or phonons, as the bare bands' conductivity masses, averaged over each edge's carriers at 300 K", "program": "The DFT code and BoltzTraP2 26.3.1"}, "notes": ["A carrier's mass is the harmonic mean over directions.", "The distance to the next band is the least at one k-point, among the states within 0.1 eV of the edge.", "A density-of-states mass gives the effective density of states at 300 K, and can lie under the conductivity mass where a band isn't parabolic.", "Values are capped at 50 mₑ. A heavier mass is only rough, and the interpolation's noise can make it far too light.", "Coordinates of k are in the reciprocal axes of the conventional cell.", "The remaining notes are on the crystal's structure and ground state.", "In a crystal of molecules, the gap in r²SCAN+rVV10 was typically 35 to 45% narrower than by G₀W₀ in our tests."], "values": {"electron_mass_mₑ": 3.1, "electron_masses_by_direction_mₑ": {"normal to the bc plane": 1.6, "along b": 4.1, "along c": 10}, "electron_density_of_states_mass_mₑ": 2.8, "effective_density_of_conduction_states_at_300_K_per_cm3": 1.2e+20, "conduction_bottom_at": "zone-boundary point k = (0.5, 0.5, 0)", "distance_to_the_next_conduction_band_eV": 0.0, "hole_mass_mₑ": 3.9, "hole_masses_by_direction_mₑ": {"along b": 1.8, "along a": 4.9, "normal to the ab plane": "over 50"}, "hole_density_of_states_mass_mₑ": 4.1, "effective_density_of_valence_states_at_300_K_per_cm3": 2.1e+20, "valence_top_at": "zone-boundary point k = (0, 0.5, 0)", "distance_to_the_next_valence_band_eV": 0.0}, "structure": {"cell": {"a": 6.189, "b": 4.734, "c": 24.475, "beta": 93.89}, "sites": [["C", "2a", 0, 0.0013, 0], ["C", "2a", 0.0538, 0.1489, 0.8066], ["C", "2a", 0.4001, 0.1516, 0.4095], ["C", "2a", 0.487, 0.1013, 0.2122], ["C", "2a", 0.5184, 0.4616, 0.5118], ["C", "2a", 0.5406, 0.2446, 0.2607], ["C", "2a", 0.5799, 0.3904, 0.0586], ["C", "2a", 0.5965, 0.0945, 0.4423], ["C", "2a", 0.6137, 0.1156, 0.6935], ["C", "2a", 0.6558, 0.2566, 0.4905], ["C", "2a", 0.7283, 0.1674, 0.2913], ["C", "2a", 0.7357, 0.1213, 0.9269], ["C", "2a", 0.7803, 0.442, 0.0873], ["C", "2a", 0.7992, 0.1927, 0.7249], ["C", "2a", 0.8598, 0.2061, 0.5197], ["C", "2a", 0.8582, 0.0515, 0.7737], ["C", "2a", 0.9177, 0.3589, 0.5681], ["C", "2a", 0.9396, 0.1609, 0.9551], ["H", "2a", 0.0433, 0.324, 0.9401], ["H", "2a", 0.0729, 0.3147, 0.5897], ["H", "2a", 0.1147, 0.2584, 0.335], ["H", "2a", 0.1559, 0.0354, 0.0221], ["H", "2a", 0.3137, 0.3493, 0.4151], ["H", "2a", 0.3605, 0.5035, 0.4915], ["H", "2a", 0.437, 0.4111, 0.2744], ["H", "2a", 0.4721, 0.2331, 0.074], ["H", "2a", 0.5362, 0.2403, 0.8694], ["H", "2a", 0.5678, 0.2239, 0.6555], ["H", "2a", 0.7686, 0.2768, 0.3295], ["H", "2a", 0.8231, 0.3239, 0.1244], ["H", "2a", 0.9007, 0.3633, 0.712], ["O", "2a", 0.1239, 0.3923, 0.8041], ["O", "2a", 0.6849, 0.2948, 0.8849], ["N", "2a", 0.1501, 0.0481, 0.3405], ["N", "2a", 0.3291, 0.0263, 0.8724], ["Br", "2a", 0.2297, 0.204, 0.1702]], "relaxed_in": "r²SCAN+rVV10", "starting_structure": "a measured one from the Crystallography Open Database"}, "ground_state": {"method": "r²SCAN+rVV10", "program": "dft", "energy_above_hull_meV_per_atom": 258, "magnetic_order": "none"}, "notes_on_the_results": {"notes": ["Holes, whose edge lies at the zone-boundary point k = (0, 0.5, 0): 1.79 mₑ along b, 4.92 along a and 120 normal to the ab plane, with a harmonic mean of 3.89. Their density-of-states mass, with all bands and valleys, is 4.08 mₑ. At the edge's own wavevector, the next band lies 0.01 eV lower. Among the states within 0.1 eV of the edge, that vertical distance falls to zero.", "The remaining notes are on the crystal's structure and ground state.", "Its volume ends 5% smaller than in the measured structure from which it began. The calculation leaves out thermal and zero-point expansion."], "on_the_method": {"known_error": "We have no test on crystals of molecules or on bands as narrow as its electrons' and holes', whose masses depend strongly on the functional, and whose real carriers often hop as small polarons."}}, "run_times": {"this_property": ["r²SCAN+rVV10 single point with band energies, 5 runs (72 atoms, 18 k-points): from 35 s (bands at 28 k-points) to 7.3 min (bands at 320 k-points) on 16 vCPUs (Intel Xeon), summing to 15 min.", "BoltzTraP2, band interpolation and Boltzmann transport (72 atoms, 4 bands, 226 irreducible k-points): 2 s on 4 vCPUs (Intel Xeon).", "Together these used 4.0 vCPU-hours."]}}